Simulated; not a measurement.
{"formula": "KHgPd2F8", "space_group": "P-1", "property": "Bader charges", "method": {"name": "r²SCAN, with Bader's analysis of the density", "program": "our DFT code", "known_error": "In our tests on over 100 crystals, our DFT code's and VASP's mean charges of an element differed by 0.01 e in the median, and by about 0.3 e at most, in perchlorates, where our DFT code's match a calculation with all the electrons."}, "notes": ["A Bader charge is not an oxidation state: in a salt it's usually smaller, and in an alloy it also counts how the atoms share the space.", "Our own script averages the atoms' charges, and gives any maximum of the density on a bond between two like atoms of a non-metal or metalloid to those atoms.", "Electrons between the atoms, as in an electride, count as an atom's unless the density has a maximum there.", "The values leave out spin–orbit coupling.", "The remaining notes are on the crystal's structure and ground state.", "Without a U, r²SCAN can turn an insulating oxide or halide with moments into a metal.", "r²SCAN can give a metal moments that are too large, or that the real one lacks, and can choose the wrong order."], "caution": "The crystal's structure or ground state is in some doubt; see the notes after the results.", "structure": {"cell": {"a": 4.289, "b": 5.333, "c": 8.186, "alpha": 83.5, "beta": 88.41, "gamma": 80.96}, "sites": [["K", "1a", 0, 0, 0], ["Hg", "1b", 0, 0, 0.5], ["Pd", "2i", 0.4933, 0.5025, 0.2738], ["F", "2i", 0.0959, 0.7366, 0.2993], ["F", "2i", 0.1107, 0.7336, 0.7458], ["F", "2i", 0.423, 0.275, 0.4754], ["F", "2i", 0.4352, 0.2859, 0.9256]], "relaxed_in": "r²SCAN", "starting_structure": "a calculated one from the Alexandria database"}, "values": {"mean_charges_e": {"K": 0.91, "Hg": 1.38, "Pd": 1.39, "F": -0.63}, "mean_basin_volumes_Å3": {"K": 18.3, "Hg": 17.9, "Pd": 16.0, "F": 14.0}}, "ground_state": {"method": "r²SCAN", "program": "our DFT code", "energy_above_hull_meV_per_atom": 72, "magnetic_order": "ferromagnetic", "kind_of_order_is_decided_in_this_method": false}, "notes_on_the_results": {"notes": ["The remaining notes are on the crystal's structure and ground state.", "The magnetic order is undecided, since the lowest states are too close to rank with confidence."]}, "run_times": {"this_property": ["Our DFT code, r²SCAN single point with Bader charges (12 atoms, 576 k-points, spin-polarised): 92 s on 16 vCPUs (Intel Xeon)."]}}